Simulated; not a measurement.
{"formula": "CaMoON2", "space_group": "P1", "property": "spin–orbit splittings at the band edges", "method": {"name": "r²SCAN with spin–orbit coupling", "program": "dft", "known_error": "In our tests on 11 semiconductors with no atom heavier than tellurium, r²SCAN's split-off energies were typically 5% under the measured ones (in Carrier and Wei, arXiv:cond-mat/0403409), while its gaps are usually too narrow, and its spin splittings have had only one test against measurement (Sakano et al., arXiv:1205.3005)."}, "notes": ["The bands, and so the gap, were made self-consistent with spin–orbit coupling, with no atom moved.", "Coordinates of k are in the reciprocal axes of the conventional cell.", "The remaining notes are on the crystal's structure and ground state.", "The gap in r²SCAN is typically 20 to 30% too narrow, by our tests."], "values": {"r²SCAN_gap_without_the_coupling_eV": 1.24, "r²SCAN_gap_with_the_coupling_eV": 1.24, "valence_top_at": "zone-boundary point k = (0.5, 0.5, 0)", "conduction_bottom_at": "near k = (0.02, −0.08, 0.06)", "valence_spin_splitting_meV": 0, "valence_spin_splitting_coefficient_α_eV_Å": "under 0.05", "conduction_spin_splitting_meV": 7, "conduction_spin_splitting_coefficient_α_eV_Å": "under 0.05"}, "structure": {"cell": {"a": 5.508, "b": 5.554, "c": 9.692, "alpha": 74.82, "beta": 73.49, "gamma": 60.98}, "sites": [["Ca", "1a", 0, 0, 0], ["Ca", "1a", 0.2401, 0.2393, 0.2529], ["Ca", "1a", 0.4877, 0.485, 0.4987], ["Ca", "1a", 0.7493, 0.7793, 0.7349], ["Mo", "1a", 0.0909, 0.1515, 0.6328], ["Mo", "1a", 0.3628, 0.3939, 0.872], ["Mo", "1a", 0.6388, 0.6177, 0.1175], ["Mo", "1a", 0.8747, 0.8537, 0.3674], ["O", "1a", 0.0828, 0.8928, 0.5383], ["O", "1a", 0.5154, 0.0254, 0.5397], ["O", "1a", 0.5585, 0.3616, 0.0539], ["O", "1a", 0.7895, 0.238, 0.3067], ["N", "1a", 0.0189, 0.4741, 0.0367], ["N", "1a", 0.2187, 0.309, 0.7565], ["N", "1a", 0.2257, 0.7038, 0.265], ["N", "1a", 0.31, 0.7349, 0.795], ["N", "1a", 0.4878, 0.9248, 1.0012], ["N", "1a", 0.6793, 0.8013, 0.2671], ["N", "1a", 0.7782, 0.1908, 0.7761], ["N", "1a", 0.9547, 0.4702, 0.5098]], "relaxed_in": "r²SCAN", "starting_structure": "a calculated one from the Open Quantum Materials Database"}, "ground_state": {"method": "r²SCAN", "program": "dft", "energy_above_hull_meV_per_atom": 89, "magnetic_order": "none"}, "notes_on_the_results": {"notes": ["Without the coupling, neither edge is a threefold level that lies clear of the other bands, so no split-off energy is given.", "Spins at the valence edge: the band's two branches lie within 1 meV of each other. Near the zone-boundary point k = (0.5, 0.5, 0) they have no splitting that is linear in k, or one with a coefficient under 0.05 eV Å. The fit gives about 0.017, which is too small to be resolved here.", "Spins at the conduction edge: the band's two branches lie 6.7 meV apart. The edge lies 0.134 Å⁻¹ from Γ, where time reversal makes them meet, and 4.1 meV lower than the band there. Near Γ they have no splitting that is linear in k, or one with a coefficient under 0.05 eV Å. The fit gives about 0.048, which is too small to be resolved here."]}, "run_times": {"this_property": ["r²SCAN+SOC single point with band energies (20 atoms, 32 k-points, with a search for the band edges over many further k-points): 65 s on 16 vCPUs (AMD EPYC)."]}}